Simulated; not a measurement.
{"formula": "Pd2SnSe3", "space_group": "P-3m1", "property": "optical response and colour of a metal", "method": {"name": "r²SCAN", "program": "dft", "known_error": "In our tests on 21 metals, its reflectance near 633 nm missed the measured one by 4 percentage points in the median, but by 19 to 28 in copper, TiN and AuAl₂, and in an earlier test by 38 in VN."}, "notes": ["The spectrum is that of independent particles, without local fields or spin–orbit coupling. The free electrons' damping isn't calculated, but taken as 0.1 eV. The transitions between bands are smeared by 0.1 eV, and their lifetimes, which would smooth peaks and dips, are left out.", "A reflectance is a flat surface's at normal incidence, and the colour is that of its mirror reflection in daylight. They and ε are means over polarisations. The film is free-standing and has that mean ε, and the sunlight is AM1.5G. The sphere is far smaller than the wavelength, and a value for a range is a mean over photon energy.", "The lowest plasmon is taken as the first energy at which ε₁ rises through zero with an ε₂ under 2, or under 5 if that zero is sharp. The strongest peak of energy loss can lie far higher. Over 8 eV ε₁ often grazes zero, so the plasmon can be many eV wide, and another zero could have counted. Its energy hasn't been tested against measurement."], "structure": {"cell": {"a": 7.586, "c": 5.114}, "sites": [["Pd", "1a", 0, 0, 0], ["Pd", "3e", 0.5, 0, 0], ["Sn", "2d", "1/3", "2/3", 0.3579], ["Se", "6i", 0.1737, 0.8263, 0.7492]], "relaxed_in": "r²SCAN", "starting_structure": "a calculated one from the Alexandria database"}, "values": {"unscreened_plasma_energy_of_free_electrons_eV": 3.43, "least_unscreened_plasma_energy_over_polarisations_eV": 3.09, "polarisation_of_plasmon_and_onset": "across c", "lowest_plasmon_eV": 18.29, "interband_onset_eV": null, "reflectance_percent": {"450 nm": 54, "550 nm": 59, "633 nm": 58, "650 nm": 57}, "permittivity_at_633_nm": {"ε1": 0.01, "ε2": 26}, "interband_ε2": {"0.5 eV": 65, "0.75 eV": 38, "1 eV": 21, "1.25 eV": 18, "1.5 eV": 20, "2 eV": 26, "3 eV": 11, "5 eV": 5.2}, "colour_CIELAB": {"L*": 81, "a*": -2, "b*": 5, "C*": 5}, "sunlight_absorbed_by_an_opaque_piece_percent": 41, "daylight_through_a_10_nm_film_percent": 21, "width_of_hyperbolic_range_eV": 0.0, "absorption_of_a_small_sphere_in_water_um2_per_um3": {"400 to 700 nm": 17, "700 to 1350 nm": 6.3}, "mean_interband_ε2_from_800_to_2500_nm": 29}, "ground_state": {"method": "r²SCAN", "program": "dft", "energy_above_hull_meV_per_atom": 52, "magnetic_order": "none"}, "notes_on_the_results": {"notes": ["The free electrons' plasma energy is 3.43 eV (3.6 across c and 3.1 along c). The plasmon is given for light polarised across c, where the crystal conducts best. That polarisation's ε₁ first rises through zero at 1.36 eV, but with an ε₂ of 19 that is too damped to count as a plasmon. The lowest zero that is sharp, or has little loss, is the plasmon at 18.29 eV.", "Up to 8 eV, the mean ε₂ of the transitions between bands has a local peak of 26 at 1.9 eV. For light polarised across c, the ε₂ of the transitions between bands is already over 1 at 0.3 eV, the lowest energy that is looked at, so no onset is given. A clear window, in which it stays under 1 just above the plasmon, is looked for only where the plasmon lies under 5 eV.", "At 633 nm, by axis, ε is 0.36 + 26i across c and −0.69 + 26i along c.", "The absorption of a small sphere of it in water has no strong, clear peak between 0.5 and 5 eV, but rises to 101 μm² per μm³ by 5 eV. The sphere's plasmon needs ε₁ near −3.5 and a small ε₂.", "From 7.70 eV to 8 eV, the highest that is looked at, ε₁ is negative for one polarisation and positive for another, and that is the widest of several such stretches. But to count as hyperbolic it has to be larger in size than ε₂ in both, and no such range is 0.05 eV wide. Within that stretch it comes nearest at 7.96 eV, where ε is 0.88 + 4.8i across c and −0.27 + 3.2i along c."]}, "run_times": {"this_property": ["r²SCAN single point with independent-particle optics (12 atoms, 243 k-points, 193 bands, k·p interpolation between the k-points): 2.5 min on 4 vCPUs (AMD EPYC)."]}}